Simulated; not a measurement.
{"material": "Ag(001) on CuAlO₂(01−12) (delafossite structure)", "family": "metal films on oxides and halides", "design": {"metal": "Ag(001)", "substrate": "CuAlO2(01-12)"}, "interface": "Ag(001) on CuAlO₂(01−12) (delafossite structure)", "metal_structure": "fcc", "model": "A clean film on a clean face, at 0 K. It is strained to a common cell with at least six of its atoms to a layer, and never to a smaller one or a multiple of that, even where the two lattices match, so it usually meets the face at many different sites. The work of adhesion is the work to part them, or twice the metal's surface energy if that is less. The contact angle follows from it by the Young–Dupré equation.", "method": "r²SCAN+rVV10 with PAW at 450 eV, in the DFT code. The learned potential PET-MAD searched for the face's reconstruction and the film's placing, and DFT relaxed the lowest that it found, with the ceramic's lower half held and the film's outer layers rigid. There is no dipole correction. Each material's crystal and surface energy, and an insulator's band edges, were calculated once beforehand, and aren't among this design's timed runs.", "check_against_measurements": {"summary": "The work of adhesion was compared with published wetting, mostly read at second hand (Harding 1970, Ogino 1973, Li 1992, Gladkikh 2015, and others). Nearly all is of liquid drops, whose works were divided by 0.78, the median ratio of the liquids' measured tensions to the calculated surface energies. On 46 pairs, changes were 0.73 J/m² off, against 0.84 for predicting none, but changes of substrate alone were no better than predicting none, and Fe, Co and Ni on silica came out about 1 J/m² too low. So the least change is supported only for a change of metal. A single contact angle, fitted to all pairs, does better, at 0.60. Pairs that reacted in the laboratory were left out, though some are allowed here, such as Ti on MgO. The angle was not scored, and the height and the barrier are unchecked. Three pairs that were found later, on Y₂O₃ and BaTiO₃, were missed by 0.4 to 0.6 J/m², and leave those figures nearly as they are. Only 16 of the listed crystals were compared, so the rest are unchecked, as are films of Sb, Bi and compounds.", "properties": {"work of adhesion": {"bar": "missed, with an error in a change of 0.73 J/m² where at most 0.45 was allowed, and 73% of signs right where 80% were needed", "least_change_taken_as_resolved": "0.8 J/m²"}}, "failed": {"a work of adhesion's change between two substrates": "an error in a change of 0.68 J/m², against a bar of 0.45 and 0.60 for predicting no change"}}, "work_of_adhesion_J_per_m2": 0.9, "work_to_part_J_per_m2": 0.9, "work_to_part_before_sides_relax_J_per_m2": 0.99, "work_to_part_by_PET_MAD_J_per_m2": 0.5, "given_back_as_sides_relax_J_per_m2": {"film": 0.02, "ceramic": 0.08}, "contact_angle_degrees": 108, "metal_surface_energy_J_per_m2": 1.29, "ceramic_surface_energy_mean_of_both_faces_J_per_m2": 1.3, "first_layer_above_highest_ceramic_atom_angstrom": 2.26, "first_layer_to_nearest_ceramic_atom": {"Ag–O": {"least_angstrom": 2.38, "mean_angstrom": 2.91, "film_atoms": 10, "film_atoms_near_the_least": 4, "near_means_within_angstrom": 0.35}, "Ag–Al": {"least_angstrom": 2.97, "mean_angstrom": 3.39, "film_atoms": 10, "film_atoms_near_the_least": 4, "near_means_within_angstrom": 0.35}, "Ag–Cu": {"least_angstrom": 2.75, "mean_angstrom": 3.21, "film_atoms": 10, "film_atoms_near_the_least": 5, "near_means_within_angstrom": 0.35}}, "in_the_top_angstrom_of_a_cell_of_the_bare_face": "2 O, 1 Cu and 1 Al", "area_angstrom2": 83.3, "film_principal_strains": [0.0189, -0.016], "angle_as_laid_between_film_shortest_in_plane_bond_and_face_shortest_repeat_degrees": 37.8, "k_mesh": [4, 2, 1], "electron_barrier_with_HSE06_edges_eV": 1.38, "ceramic_HSE06_gap_on_its_mesh_eV": 3.52, "barrier_range_over_the_middle_atoms_eV": 0.31, "barrier_definition": "The bulk's HSE06 conduction edge, lined up on the electrostatic potential at the slab's middle atoms, less the slab's r²SCAN+rVV10 Fermi level. The range is the span of those atoms' line-ups. That span is between single sites of a thin, relaxed slab, and isn't the mean's error. In 173 test designs the innermost atoms alone moved the mean by at most about 0.25 eV.", "bulk_HSE06_and_r2SCAN_edges_seconds_on_16_CPUs": 15, "crystals": ["CuAlO₂ is indexed in R-3m, with a = 2.836 Å, c = 16.919 Å, as DFT relaxed it. It started from the Materials Project's entry mp-3748, which PET-MAD relaxed first."], "structure_relaxed_by_PET_MAD": {"cell_angstrom": [[2.836, 5.872, 0.0], [-11.342, 5.872, 0.0], [0.0, 0.0, 27.613]], "elements": ["O", "O", "O", "O", "O", "Al", "Al", "Al", "Al", "Al", "Cu", "Cu", "Cu", "Cu", "Cu", "O", "O", "O", "O", "O", "O", "O", "O", "O", "O", "Al", "Al", "Al", "Al", "Al", "Cu", "Cu", "Cu", "Cu", "Cu", "O", "O", "O", "O", "O", "O", "O", "O", "O", "O", "Cu", "Cu", "Cu", "Cu", "Cu", "Al", "Al", "Al", "Al", "Al", "O", "O", "O", "O", "O", "O", "O", "O", "O", "O", "Al", "Al", "Al", "Al", "Al", "Cu", "Cu", "Cu", "Cu", "Cu", "O", "O", "O", "O", "O", "Ag", "Ag", "Ag", "Ag", "Ag", "Ag", "Ag", "Ag", "Ag", "Ag", "Ag", "Ag", "Ag", "Ag", "Ag", "Ag", "Ag", "Ag", "Ag", "Ag", "Ag", "Ag", "Ag", "Ag", "Ag", "Ag", "Ag", "Ag", "Ag", "Ag", "Ag", "Ag", "Ag", "Ag", "Ag", "Ag", "Ag", "Ag", "Ag", "Ag"], "positions_angstrom": [[-8.507, 9.011, 5.5], [-5.672, 9.011, 5.5], [-5.672, 3.139, 5.5], [-0.001, 3.139, 5.5], [-2.836, 3.139, 5.5], [-7.089, 9.975, 6.074], [-7.089, 4.103, 6.074], [-4.254, 4.103, 6.074], [1.417, 4.103, 6.074], [-1.418, 4.103, 6.074], [-8.507, 7.232, 6.016], [-5.671, 7.232, 6.016], [-2.836, 7.232, 6.016], [-0.0, 1.36, 6.016], [-0.0, 7.232, 6.016], [-8.507, 11.276, 6.424], [-8.507, 5.404, 6.424], [-5.671, 5.404, 6.424], [-0.0, 5.404, 6.424], [-2.836, 5.404, 6.424], [-7.089, 9.716, 7.895], [-7.089, 3.844, 7.895], [-4.254, 3.844, 7.895], [1.418, 3.844, 7.895], [-1.418, 3.844, 7.895], [-8.507, 10.89, 8.34], [-8.507, 5.018, 8.34], [-5.671, 5.018, 8.34], [-0.0, 5.018, 8.34], [-2.836, 5.018, 8.34], [-7.089, 7.926, 8.383], [-4.253, 7.926, 8.383], [-1.418, 7.926, 8.383], [-9.924, 7.926, 8.383], [-1.418, 2.053, 8.383], [-7.089, 6.143, 8.871], [-4.253, 6.143, 8.871], [-1.418, 6.143, 8.871], [-9.924, 6.143, 8.871], [1.418, 6.143, 8.871], [-8.508, 10.418, 10.234], [-8.507, 4.55, 10.234], [-5.671, 4.554, 10.236], [-0.0, 4.549, 10.234], [-2.836, 4.555, 10.235], [-8.508, 8.633, 10.705], [-5.673, 8.638, 10.701], [-2.832, 8.642, 10.702], [-0.001, 2.763, 10.706], [-2.829, 2.77, 10.702], [-9.926, 5.676, 10.73], [-7.091, 5.68, 10.73], [-4.253, 5.686, 10.73], [1.419, 5.676, 10.726], [-1.418, 5.686, 10.726], [-8.511, 6.85, 11.22], [-5.675, 6.856, 11.214], [-2.835, 6.86, 11.213], [0.001, 0.976, 11.212], [0.006, 6.854, 11.201], [-9.93, 5.289, 12.667], [-7.088, 5.3, 12.671], [-4.251, 5.311, 12.67], [1.415, 5.297, 12.676], [-1.413, 5.314, 12.66], [-8.514, 6.534, 13.047], [-5.676, 6.554, 13.038], [-2.828, 6.561, 13.044], [-0.007, 0.677, 13.039], [0.008, 6.56, 13.024], [-7.092, 9.385, 13.285], [-4.255, 9.419, 13.334], [-4.234, 3.525, 13.234], [1.404, 3.519, 13.311], [-1.414, 3.523, 13.188], [-7.102, 7.548, 13.634], [-4.256, 7.572, 13.602], [-1.403, 7.574, 13.61], [-9.928, 7.544, 13.641], [-1.417, 1.708, 13.593], [-0.565, 7.106, 15.984], [-2.738, 5.208, 15.945], [-5.096, 3.661, 15.883], [-4.409, 7.62, 15.99], [-6.756, 5.949, 15.969], [-6.056, 10.014, 15.84], [-8.414, 8.405, 15.897], [-10.615, 6.432, 15.981], [-10.159, 10.664, 15.875], [-1.009, 2.95, 15.903], [-1.33, 0.928, 17.949], [-0.754, 5.017, 17.974], [-3.041, 3.25, 17.986], [-2.474, 7.379, 18.004], [-4.736, 5.616, 17.989], [-7.007, 3.852, 17.987], [-6.435, 7.99, 17.963], [-8.686, 6.226, 18.004], [-8.123, 10.325, 17.968], [-10.391, 8.558, 17.961], [-0.476, 7.087, 20.075], [-2.745, 5.325, 20.075], [-5.013, 3.564, 20.075], [-4.446, 7.674, 20.075], [-6.715, 5.912, 20.075], [-6.148, 10.023, 20.075], [-8.416, 8.261, 20.075], [-10.684, 6.5, 20.075], [-10.117, 10.61, 20.075], [-1.043, 2.976, 20.075], [-1.327, 0.921, 22.113], [-0.76, 5.032, 22.113], [-3.028, 3.27, 22.113], [-2.461, 7.38, 22.113], [-4.73, 5.619, 22.113], [-6.998, 3.857, 22.113], [-6.431, 7.968, 22.113], [-8.699, 6.206, 22.113], [-8.132, 10.317, 22.113], [-10.401, 8.555, 22.113]]}, "structure_relaxed_by_DFT": {"cell_angstrom": [[2.836, 5.872, 0.0], [-11.342, 5.872, 0.0], [0.0, 0.0, 27.613]], "elements": ["O", "O", "O", "O", "O", "Al", "Al", "Al", "Al", "Al", "Cu", "Cu", "Cu", "Cu", "Cu", "O", "O", "O", "O", "O", "O", "O", "O", "O", "O", "Al", "Al", "Al", "Al", "Al", "Cu", "Cu", "Cu", "Cu", "Cu", "O", "O", "O", "O", "O", "O", "O", "O", "O", "O", "Cu", "Cu", "Cu", "Cu", "Cu", "Al", "Al", "Al", "Al", "Al", "O", "O", "O", "O", "O", "O", "O", "O", "O", "O", "Al", "Al", "Al", "Al", "Al", "Cu", "Cu", "Cu", "Cu", "Cu", "O", "O", "O", "O", "O", "Ag", "Ag", "Ag", "Ag", "Ag", "Ag", "Ag", "Ag", "Ag", "Ag", "Ag", "Ag", "Ag", "Ag", "Ag", "Ag", "Ag", "Ag", "Ag", "Ag", "Ag", "Ag", "Ag", "Ag", "Ag", "Ag", "Ag", "Ag", "Ag", "Ag", "Ag", "Ag", "Ag", "Ag", "Ag", "Ag", "Ag", "Ag", "Ag", "Ag"], "positions_angstrom": [[-8.507, 9.011, 5.5], [-5.672, 9.011, 5.5], [-5.672, 3.139, 5.5], [-0.001, 3.139, 5.5], [-2.836, 3.139, 5.5], [-7.089, 9.975, 6.074], [-7.089, 4.103, 6.074], [-4.254, 4.103, 6.074], [1.417, 4.103, 6.074], [-1.418, 4.103, 6.074], [-8.507, 7.232, 6.016], [-5.671, 7.232, 6.016], [-2.836, 7.232, 6.016], [-0.0, 1.36, 6.016], [-0.0, 7.232, 6.016], [-8.507, 11.276, 6.424], [-8.507, 5.404, 6.424], [-5.671, 5.404, 6.424], [-0.0, 5.404, 6.424], [-2.836, 5.404, 6.424], [-7.089, 9.716, 7.895], [-7.089, 3.844, 7.895], [-4.254, 3.844, 7.895], [1.418, 3.844, 7.895], [-1.418, 3.844, 7.895], [-8.507, 10.89, 8.34], [-8.507, 5.018, 8.34], [-5.671, 5.018, 8.34], [-0.0, 5.018, 8.34], [-2.836, 5.018, 8.34], [-7.089, 7.926, 8.383], [-4.253, 7.926, 8.383], [-1.418, 7.926, 8.383], [-9.924, 7.926, 8.383], [-1.418, 2.053, 8.383], [-7.089, 6.143, 8.871], [-4.253, 6.143, 8.871], [-1.418, 6.143, 8.871], [-9.924, 6.143, 8.871], [1.418, 6.143, 8.871], [-8.507, 10.411, 10.215], [-8.507, 4.541, 10.215], [-5.67, 4.543, 10.216], [-0.0, 4.54, 10.215], [-2.836, 4.545, 10.216], [-8.509, 8.628, 10.696], [-5.674, 8.63, 10.691], [-2.833, 8.633, 10.694], [-0.002, 2.756, 10.694], [-2.832, 2.762, 10.695], [-9.926, 5.668, 10.729], [-7.09, 5.671, 10.728], [-4.253, 5.677, 10.73], [1.419, 5.668, 10.726], [-1.418, 5.677, 10.726], [-8.51, 6.844, 11.19], [-5.675, 6.848, 11.188], [-2.835, 6.85, 11.191], [0.002, 0.97, 11.188], [0.004, 6.845, 11.18], [-9.927, 5.274, 12.629], [-7.091, 5.284, 12.629], [-4.254, 5.288, 12.63], [1.418, 5.279, 12.634], [-1.413, 5.289, 12.622], [-8.512, 6.522, 13.016], [-5.676, 6.535, 13.015], [-2.83, 6.537, 13.024], [-0.004, 0.661, 13.018], [0.008, 6.536, 13.006], [-7.091, 9.363, 13.224], [-4.256, 9.391, 13.259], [-4.244, 3.498, 13.177], [1.416, 3.498, 13.249], [-1.422, 3.496, 13.14], [-7.1, 7.536, 13.57], [-4.256, 7.554, 13.538], [-1.406, 7.554, 13.552], [-9.922, 7.533, 13.58], [-1.416, 1.69, 13.535], [-0.532, 7.073, 15.902], [-2.744, 5.255, 15.837], [-5.058, 3.64, 15.796], [-4.427, 7.652, 15.906], [-6.734, 5.915, 15.876], [-6.096, 10.041, 15.758], [-8.404, 8.37, 15.818], [-10.648, 6.459, 15.902], [-10.131, 10.642, 15.79], [-1.026, 2.99, 15.822], [-1.328, 0.933, 17.848], [-0.757, 5.018, 17.863], [-3.041, 3.258, 17.861], [-2.469, 7.388, 17.88], [-4.73, 5.619, 17.872], [-7.007, 3.853, 17.866], [-6.437, 7.988, 17.855], [-8.686, 6.224, 17.873], [-8.125, 10.319, 17.856], [-10.394, 8.561, 17.852], [-0.477, 7.088, 19.898], [-2.746, 5.326, 19.898], [-5.014, 3.565, 19.898], [-4.447, 7.676, 19.898], [-6.716, 5.914, 19.898], [-6.148, 10.024, 19.898], [-8.417, 8.263, 19.898], [-10.685, 6.501, 19.898], [-10.118, 10.612, 19.898], [-1.044, 2.978, 19.898], [-1.328, 0.922, 21.936], [-0.761, 5.033, 21.936], [-3.029, 3.271, 21.936], [-2.462, 7.382, 21.936], [-4.731, 5.62, 21.936], [-6.999, 3.858, 21.936], [-6.432, 7.969, 21.936], [-8.7, 6.207, 21.936], [-8.133, 10.318, 21.936], [-10.402, 8.556, 21.936]]}, "run_times": ["search of a film's placings with PET-MAD (120 atoms): 60 s on 16 vCPUs (AMD EPYC).", "r²SCAN+rVV10 relaxation of a slab, 5 runs (40 to 120 atoms): 43 to 283 s each on 16 vCPUs (AMD EPYC, Intel Xeon).", "r²SCAN+rVV10 levels of a slab (120 atoms): 88 s on 16 vCPUs (AMD EPYC)."]}